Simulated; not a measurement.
{"formula": "ScAuSb2", "space_group": "Cm", "property": "plasma frequency and Fermi velocity", "method": {"name": "r²SCAN", "program": "The DFT code and BoltzTraP2 26.3.1", "known_error": "In our tests on 28 metals, its plasma frequencies missed the measured ones by 13% in the median and were mostly too high, most of all in the magnets Fe and FeSn, at 1.7 and 2.6 times the measured."}, "notes": ["BoltzTraP2 interpolated the bands from 637 irreducible k-points. The sums over the Fermi surface are at 300 K, without spin–orbit coupling. The plasma frequency is Drude's, unscreened. All electrons are taken to have one mean free path λ, which isn't calculated. Correlations that make electrons heavier are left out."], "structure": {"cell": {"a": 10.929, "b": 3.931, "c": 4.31, "beta": 96.47}, "sites": [["Sc", "2a", 0, 0, 0], ["Au", "2a", 0.1891, 0, 0.5341], ["Sb", "2a", 0.4447, 0, 0.4826], ["Sb", "2a", 0.7234, 0, 0.0349]], "relaxed_in": "r²SCAN", "starting_structure": "a calculated one from the Alexandria database"}, "values": {"plasma_frequency_eV": 5.55, "rms_fermi_velocity_1e5_m_per_s": 8.91, "resistivity_times_mean_free_path_1e-16_ohm_m2": 14.8, "lowest_plasma_frequency_eV": 5.04, "highest_plasma_frequency_eV": 5.89, "resistivity_times_mean_free_path_along_best_axis_1e-16_ohm_m2": 12.9, "resistivity_times_mean_free_path_along_worst_axis_1e-16_ohm_m2": 18.3}, "ground_state": {"method": "r²SCAN", "program": "dft", "energy_above_hull_meV_per_atom": 98, "magnetic_order": "none"}, "notes_on_the_results": {"notes": ["The plasma frequency is 5.89 eV along b, 5.67 at 15° from the normal to the ab plane and 5.04 at 15° from a, with a root mean square of 5.55. On their own k-mesh, these sums have 0.34 states per eV and atom at the Fermi level.", "The resistivity times λ is 12.9 × 10⁻¹⁶ Ω m² along b, 14.0 at 10° from the normal to the ab plane and 18.3 at 10° from a, with a harmonic mean of 14.8."]}, "run_times": {"this_property": ["r²SCAN single point with band energies, 2 runs (4 atoms, 480 k-points): 22 s (bands at 213 k-points) and 30 s (bands at 320 k-points) on 4 vCPUs (Intel Xeon).", "r²SCAN single point with band energies (4 atoms, 480 k-points, bands at 637 k-points): 12 s on 16 vCPUs (AMD EPYC).", "BoltzTraP2, band interpolation and Boltzmann transport, 2 runs (4 atoms, 4 bands): 12 s (213 irreducible k-points) and 12 s (637 irreducible k-points) on 4 vCPUs (AMD EPYC).", "Together these used 8.3 vCPU-minutes."]}}